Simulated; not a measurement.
{"material": "Sc2RuIn", "structure_type": "space group P4/mmm", "space_group": "P4/mmm (123)", "method": "Plane-wave PAW DFT, on a perfect, fully ordered crystal. r²SCAN, PBEsol and RPBE each relaxed it at 0 K within its space group, and searched its primitive cell for a lower electronic or magnetic state. Each keeps its own lattice. The main method is r²SCAN, whose lattice and moments any further method takes, with no such search. Spin–orbit coupling is left out unless it's named. Each film or square line is a flawless single crystal at 295 K, with the bulk's bands, and with walls that are assumed to scatter every electron diffusely. Grain boundaries, liners, surface states and confinement are left out, so the narrowest widths only show that model's limit. It's solved in the relaxation-time approximation, in which each state takes the transport time of the nearest patch of the Fermi surface in the bulk's full Boltzmann solution for scattering by phonons. A mean is over 192 evenly spread orientations, as for long grains in series.", "lab_check": "This model passed its lab check on elemental metals' films. With diffuse faces the main method differed from 16 measured rises in resistivity of thin single-crystal films, of 6 elemental metals and nearly all from one laboratory, by 39% on average (12 too low), where our limit for passing is 50%, and gave about half of the one magnet's. It differed from 12 less certain values by a factor of 1.5 on average. An earlier study of this model missed a stricter limit on more films. Lines are unchecked. No compound has a firm check.", "conventional_cell_by_method": {"r²SCAN": {"a_A": 3.2965, "c_A": 7.1168}, "PBEsol": {"a_A": 3.259, "c_A": 7.0867}, "RPBE": {"a_A": 3.3252, "c_A": 7.3283}}, "primitive_cell_in_r²SCAN": {"vectors_A": [[3.2965, 0.0, 0.0], [0.0, 3.2965, 0.0], [0.0, 0.0, 7.1168]], "fractional_sites": [["Sc", 0.0, 0.0, 0.2117], ["Sc", 0.0, 0.0, 0.7883], ["Ru", 0.5, 0.5, 0.0], ["In", 0.5, 0.5, 0.5]]}, "largest_difference_from_a_fuller_solution_on_the_Cartesian_axes_at_5_to_20_nm_percent": {"r²SCAN": 1.0, "PBEsol": 0.9, "RPBE": 1.1, "r²SCAN with spin–orbit coupling": 0.9}, "widths_nm": [2, 3, 4, 5, 7, 10, 15, 20, 30, 50], "mean_resistivity_uohm_cm": {"r²SCAN": {"bulk": 14.9, "film": [65.1, 49.7, 41.6, 36.5, 30.5, 25.8, 22.0, 20.1, 18.2, 16.8], "line": [123.0, 87.3, 69.2, 58.3, 45.7, 36.2, 28.8, 25.1, 21.4, 18.6]}, "PBEsol": {"bulk": 14.6, "film": [61.0, 46.8, 39.2, 34.6, 29.0, 24.6, 21.1, 19.4, 17.6, 16.3], "line": [114.0, 81.1, 64.5, 54.4, 42.8, 34.1, 27.3, 23.9, 20.6, 18.0]}, "RPBE": {"bulk": 15.8, "film": [67.3, 51.4, 43.0, 37.8, 31.6, 26.8, 23.0, 21.0, 19.1, 17.7], "line": [125.0, 88.7, 70.4, 59.4, 46.7, 37.1, 29.7, 26.0, 22.3, 19.5]}, "r²SCAN with spin–orbit coupling": {"bulk": 15.5, "film": [65.6, 50.3, 42.2, 37.2, 31.1, 26.4, 22.7, 20.8, 18.9, 17.4], "line": [124.0, 88.3, 70.1, 59.1, 46.5, 36.9, 29.5, 25.7, 22.1, 19.3]}}, "least_and_most_of_the_orientations_tried_in_r²SCAN_uohm_cm": {"film": {"5 nm": [14.0, 53.8], "10 nm": [11.5, 36.3], "20 nm": [10.2, 26.8]}, "line": {"5 nm": [20.1, 74.7], "10 nm": [14.3, 45.5], "20 nm": [11.5, 31.1]}}, "by_top_face_in_r²SCAN_uohm_cm": {"(001), with the current along [100]": {"film": {"5 nm": 27.4, "10 nm": 23.2, "20 nm": 20.7}, "line": {"5 nm": 36.8, "10 nm": 28.3, "20 nm": 23.4}}, "(001), with the current at right angles to [100]": {"film": {"5 nm": 27.4, "10 nm": 23.2, "20 nm": 20.7}, "line": {"5 nm": 36.8, "10 nm": 28.3, "20 nm": 23.4}}, "(100), with the current along [010]": {"film": {"5 nm": 27.1, "10 nm": 22.9, "20 nm": 20.5}, "line": {"5 nm": 36.8, "10 nm": 28.3, "20 nm": 23.4}}, "(100), with the current at right angles to [010]": {"film": {"5 nm": 14.0, "10 nm": 11.5, "20 nm": 10.2}, "line": {"5 nm": 20.1, "10 nm": 14.3, "20 nm": 11.5}}, "(110), with the current along [1-10]": {"film": {"5 nm": 53.8, "10 nm": 36.3, "20 nm": 26.8}, "line": {"5 nm": 71.8, "10 nm": 44.4, "20 nm": 30.4}}, "(110), with the current at right angles to [1-10]": {"film": {"5 nm": 15.1, "10 nm": 11.9, "20 nm": 10.3}, "line": {"5 nm": 20.5, "10 nm": 14.6, "20 nm": 11.7}}, "(101), with the current along [010]": {"film": {"5 nm": 28.3, "10 nm": 23.6, "20 nm": 20.8}, "line": {"5 nm": 37.1, "10 nm": 28.5, "20 nm": 23.5}}, "(101), with the current at right angles to [010]": {"film": {"5 nm": 28.2, "10 nm": 19.5, "20 nm": 14.8}, "line": {"5 nm": 35.3, "10 nm": 22.7, "20 nm": 16.4}}, "(111), with the current along [1-10]": {"film": {"5 nm": 53.8, "10 nm": 36.1, "20 nm": 26.6}, "line": {"5 nm": 72.8, "10 nm": 45.1, "20 nm": 30.9}}, "(111), with the current at right angles to [1-10]": {"film": {"5 nm": 21.4, "10 nm": 15.7, "20 nm": 12.6}, "line": {"5 nm": 29.0, "10 nm": 19.4, "20 nm": 14.5}}}, "mean_resistivity_of_a_10_nm_line": {"range_across_methods_as_percent_of_their_mean": 8.4, "over_copper's_in_the_same_functional": {"r²SCAN": 4.45, "PBEsol": 4.25, "RPBE": 4.28, "r²SCAN with spin–orbit coupling": 4.54}}, "mean_resistivity_of_a_5_nm_line": {"range_across_methods_as_percent_of_their_mean": 8.6, "over_copper's_in_the_same_functional": {"r²SCAN": 4.02, "PBEsol": 3.79, "RPBE": 3.85, "r²SCAN with spin–orbit coupling": 4.07}}, "run_times": ["r²SCAN relaxation of the crystal, with a search for lower electronic states, in the DFT code (4 atoms): 68 s on 32 vCPUs (AMD EPYC).", "PBEsol relaxation of the crystal, with a search for lower electronic states, in the DFT code (4 atoms): 39 s on 32 vCPUs (Intel Xeon).", "RPBE relaxation of the crystal, with a search for lower electronic states, in the DFT code (4 atoms): 151 s on 32 vCPUs (Intel Xeon).", "r²SCAN phonons and phonon-limited resistivity, in the DFT code (4 atoms): 460 s on 32 vCPUs (Intel Xeon).", "PBEsol phonons and phonon-limited resistivity, in the DFT code (4 atoms): 417 s on 32 vCPUs (Intel Xeon).", "RPBE phonons and phonon-limited resistivity, in the DFT code (4 atoms): 247 s on 32 vCPUs (Intel Xeon).", "r²SCAN with spin–orbit coupling phonons and phonon-limited resistivity, in the DFT code (4 atoms): 827 s on 32 vCPUs (AMD EPYC)."]}